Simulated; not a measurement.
{"formula": "SrAu2O4", "space_group": "I4_1/a", "property": "electric field gradients and quadrupole couplings", "method": {"name": "r²SCAN", "program": "dft", "known_error": "These runs use's own PAW data, which differ from the ground state's."}, "notes": ["The gradients are for atoms at rest. Vzz is the tensor's principal value of largest size. A coupling is the size of eQVzz/h, for the isotope's tabulated quadrupole moment Q (Stone, IAEA, INDC(NDS)-0833, 2021).", "Spin–orbit coupling is left out, which can move the gradients at and beside Au. In our tests it moved some heavy elements' by next to nothing, and Bi's in Bi₂Se₃ by over half.", "The remaining notes are on the crystal's structure and ground state.", "In our tests on compounds of Rh, Ir, Pd, Pt or Au with oxygen or a halogen, the gap in r²SCAN was typically 30 to 50% narrower than HSE06's, which may itself be too wide.", "With spin–orbit coupling a gap in r²SCAN is usually too narrow, so it needn't be nearer the real one than the gap without."], "structure": {"origin_choice": 2, "cell": {"a": 6.212, "c": 10.189}, "sites": [["Sr", "4a", 0, 0.25, 0.125], ["Au", "8d", 0, 0, 0.5], ["O", "16f", 0.151, 0.4692, 0.3269]], "relaxed_in": "r²SCAN", "starting_structure": "a measured one from the Crystallography Open Database"}, "values": {"sites": {"Sr": {"Vzz_1e21_V_per_m2": 1.81, "asymmetry": 0.0, "isotope": "87Sr", "quadrupole_coupling_size_MHz": 13.4, "highest_NQR_line_MHz": 2.23}, "Au": {"Vzz_1e21_V_per_m2": 11.4, "asymmetry": 0.62, "Vzz_axis": "at 75° to its shortest bond (to O)", "isotope": "197Au", "quadrupole_coupling_size_MHz": 150, "highest_NQR_line_MHz": 79.7}, "O": {"Vzz_1e21_V_per_m2": -14.5, "asymmetry": 0.69, "isotope": "17O", "quadrupole_coupling_size_MHz": 8.95, "highest_NQR_line_MHz": 2.49}}}, "ground_state": {"method": "r²SCAN", "program": "dft", "energy_above_hull_meV_per_atom": 0, "magnetic_order": "none"}, "notes_on_the_results": {"notes": ["By Löwdin's projections in the DFT code, Au's d orbitals hold 9.01 electrons, and dxy + dx²−y² − (dxz + dyz)/2 − dz² is −0.56, with z along the axis of Vzz. These counts move charge from anions to cations, so they compare only between sites with like neighbours, and to about 0.03 electron. A positive imbalance makes Vzz more positive, but uneven p orbitals, which aren't counted, often outweigh it.", "The gradient at Au is less sure than the known error says. Those of linear gold(I) were 11 to 38% too small, and those of square-planar gold(III) up to 1.9 mm/s off, most of all where the measured one is near zero."]}, "run_times": {"this_property": ["r²SCAN single point with electric field gradients (14 atoms, 200 k-points): 12 s on 4 vCPUs (Intel Xeon).", "r²SCAN single point (14 atoms, 200 k-points): 8 s on 4 vCPUs (AMD EPYC).", "Together these used 80 vCPU-seconds."]}}